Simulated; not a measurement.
{"formula": "LaHfFe10", "space_group": "Pmmm", "property": "plasma frequency and Fermi velocity", "method": {"name": "r²SCAN", "program": "The DFT code and BoltzTraP2 26.3.1", "known_error": "In our tests on 28 metals, its plasma frequencies missed the measured ones by 13% in the median and were mostly too high, most of all in the magnets Fe and FeSn, at 1.7 and 2.6 times the measured."}, "notes": ["BoltzTraP2 interpolated the bands from 531 irreducible k-points. The sums over the Fermi surface are at 300 K, without spin–orbit coupling. The plasma frequency is Drude's, unscreened. All electrons are taken to have one mean free path λ, which isn't calculated. Correlations that make electrons heavier are left out.", "These are the figures of the magnetic order that is given, and can change much with that order.", "The remaining notes are on the crystal's structure and ground state.", "r²SCAN puts the magnetic metals Cr, Fe and Co too low in energy beside many of their compounds, so one that has been made can seem unstable, most of all where that element is among its competing phases.", "r²SCAN can give a metal moments that are too large, or that the real one lacks, and can choose the wrong order."], "values": {"plasma_frequency_eV": 3.44, "rms_fermi_velocity_1e5_m_per_s": 3.22, "resistivity_times_mean_free_path_1e-16_ohm_m2": 16.6, "lowest_plasma_frequency_eV": 2.64, "highest_plasma_frequency_eV": 3.81, "resistivity_times_mean_free_path_along_best_axis_1e-16_ohm_m2": 13.3, "resistivity_times_mean_free_path_along_worst_axis_1e-16_ohm_m2": 29.4, "spin_polarisation_of_current_percent": 41}, "structure": {"cell": {"a": 4.004, "b": 4.992, "c": 8.802}, "sites": [["La", "1a", 0, 0, 0], ["Hf", "1g", 0, 0.5, 0.5], ["Fe", "1d", 0.5, 0, 0.5], ["Fe", "1f", 0.5, 0.5, 0], ["Fe", "2q", 0, 0, 0.3418], ["Fe", "2r", 0, 0.5, 0.1779], ["Fe", "4v", 0.5, 0.2562, 0.2645]], "relaxed_in": "r²SCAN", "starting_structure": "a guess, made by putting other elements into a structure that a learned potential had relaxed, and scaling its cell"}, "ground_state": {"method": "r²SCAN", "program": "dft", "energy_above_hull_meV_per_atom": 135, "magnetic_order": "ferrimagnetic"}, "notes_on_the_results": {"notes": ["The plasma frequency is 3.81 eV along a, 3.74 along b and 2.64 along c, with a root mean square of 3.44.", "The resistivity times λ is 13.3 × 10⁻¹⁶ Ω m² along b, 14.0 along a and 29.4 along c, with a harmonic mean of 16.6.", "The mean plasma frequency is 2.89 eV for the majority spin and 1.86 eV for the minority spin, which add in squares. In these sums the two spins have 0.15 and 0.48 states per eV and atom, with root-mean-square velocities of 5.56 and 2.00 × 10⁵ m/s. With one relaxation time, the current's spin polarisation is 41%, in favour of the majority spin."]}, "run_times": {"this_property": ["r²SCAN single point with band energies, 6 runs (12 atoms, 504 k-points, spin-polarised): from 38 s (bands at 90 k-points) to 81 s (bands at 266 k-points) on 16 vCPUs (Intel Xeon), summing to 6.5 min.", "BoltzTraP2, band interpolation and Boltzmann transport, 3 runs (12 atoms, 19 bands): from 13 s (90 irreducible k-points) to 16 s (531 irreducible k-points) on 4 vCPUs (AMD EPYC), summing to 42 s.", "Together these used 1.8 vCPU-hours."]}}